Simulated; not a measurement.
{"reaction": "CrBr3 → CrBr2 + Br", "what": "Loss of Br from chromium tribromide as a radical, in the gas", "about": "Each species is calculated as one uncharged molecule in vacuum, in its lowest form found, whatever its form in a real solid, liquid or vapour. Molecules are chosen to fill series, and some have never been made.", "series": ["Loss of Br from MBr3 as a radical, in the gas", "Loss of X from CrX3 as a radical, in the gas", "Loss of Br from CrBrₙ as a radical, in the gas"], "method": {"program": "The DFT code, in Gaussian basis sets, with all electrons and scalar relativity (X2C).", "structures": "Shapes, conformers and spins were searched with the learned potential OrbMol-v2. The lowest few of each spin were then relaxed in PBE0-D3(BJ), which also gave the harmonic vibrations. That used x2c-TZVPPall on C and H, and the energies' basis on other atoms.", "energies": "Single points on those structures, each with a search for lower electronic states, in x2c-TZVPPall (quadruple zeta from K on) with added diffuse functions, and with no counterpoise correction. Open shells are unrestricted, and so is a singlet where that lowers it. Each species has the spin that is lowest in ωB97M-V, which is the main method. ωB97M(2) is a double hybrid. Its second-order term can fail badly for a partly filled d shell, above all in the first row.", "CCSD(T)": "On restricted Hartree–Fock orbitals, in x2c-TZVPPall, plus MP2's change on going to x2c-QZVPPall with added diffuse functions. Hf to Hg instead have cc-pwCVTZ-PP and cc-pwCVQZ-PP, with core potentials. The valence is correlated, with any shells just under it, and the rest is frozen. It isn't extrapolated to a complete basis. Where CCSD(T)'s reference wasn't Hartree–Fock's lowest determinant, both runs of MP2 kept that reference, by maximum overlap. ", "thermal_terms": "An ideal gas at 1 bar, of rigid rotors with PBE0-D3(BJ)'s unscaled harmonic vibrations. The entropy of modes under about 100 cm⁻¹ is damped by Grimme's formula. Only one conformer counts, so entropies and free energies of floppy molecules are rough. All the methods share these terms, and the spin–orbit shift.", "charges_and_bond_orders": "Intrinsic charges and spin populations come from the DFT code's own form of intrinsic atomic orbitals, and bond orders are Wiberg–Mayer indices in similar orbitals.", "spin_orbit_coupling": "Only degenerate radicals' first-order lowering is counted, from their PBE0 orbitals, or for a free atom from the DFT code's built-in PBE atom."}, "check_against_measurements": "On 30 measured transition metals' bond enthalpies (nearly all to F, Cl or methyl, and none of them to Zr or Hf), ωB97M-V is off by a mean of 18 kJ/mol (4.8%), and passes the marks that were set beforehand. Its changes between like molecules are 23% off, and 47 of the 49 clear ones have the right sign. The other methods' mean errors are PBE0-D3(BJ) 3.7%, r²SCAN-D4 6.2%, ωB97M(2) 5.3%, CCSD(T) 3.8% on 25. CCSD(T)'s leaves out 1 case with a free Cu atom or opposed spins, withheld by a rule made after this check showed that such values can be far off.", "check_of_the_search": "Of 139 random reactions that were searched again, with 2.5 times the effort and other random starts, 0 of 263 species and 2 of 32 saddles came out over 4 kJ/mol lower. The largest fall in a barrier was 41 kJ/mol (13%). The reaction enthalpies moved by a mean of 0.1 kJ/mol (0.04%). That leaves out 1 whose repeat hadn't ended.", "doubts": ["Some of these results are doubtful; see the notes after them."], "products_less_reactants": {"enthalpy_at_298_K_kJ_per_mol": {"ωB97M-V": 198.4, "PBE0-D3(BJ)": 224.5, "r²SCAN-D4": 257.7, "ωB97M(2)": 234.5, "CCSD(T)": 226.4}, "agreement": "The 5 values agree on its sign. They span 59 kJ/mol, or 30% of ωB97M-V's.", "its_parts_kJ_per_mol": {"ωB97M-V electronic energy": 215.9, "spin–orbit shift": -15.4, "PBE0-D3(BJ) zero-point energy": -3.0, "heating to 298 K": 1.1}, "PBE0-D3(BJ)_entropy_at_298_K_J_per_mol_K": 132, "ωB97M-V_Gibbs_energy_at_1_bar_kJ_per_mol": {"298 K": 159, "500 K": 131, "700 K": 103}, "D3(BJ)_dispersion's_part_of_PBE0's_value_kJ_per_mol": 8.4}, "the_broken_bond_in_PBE0-D3(BJ)": {"ligand": "Br", "distances_Å": {"Cr–Br": 2.269}, "bond_order": 0.91, "relaxed_force_constant_N_per_m": 216, "ligand's_intrinsic_charge_e": -0.36, "ligand's_Bader_charge_e": -0.47, "electronic_energy_to_part_the_unrelaxed_fragments_kJ_per_mol": 250, "their_relaxation_afterwards_kJ_per_mol": {"the rest": -8, "the ligand": 0}}, "ceilings_on_the_rate": {"method": "A rough ceiling, as no path was searched: the equilibrium constant, times the rate at which the two products would rejoin if every collision of hard spheres 5 Å across did so, and at most kT/h. A barrier to rejoining, a change of spin or the need to line up makes the real rate lower, perhaps by powers of ten. It's the forward rate alone, in the high-pressure limit, so a small molecule at a reactor's pressure can be far slower, and a surface far faster. The rates aren't checked against measurements, and an error of 10 kJ/mol changes one 8-fold at 300 °C. The methods share their entropies, whose error can be tenfold too, and isn't in the spread.", "200 °C": {"log10_of_the_rate_per_s": {"ωB97M-V": -5.2, "PBE0-D3(BJ)": -8.1, "r²SCAN-D4": -11.7, "ωB97M(2)": -9.2, "CCSD(T)": -8.3}, "spread_across_methods_in_powers_of_ten": 6.5, "in_ωB97M-V": {"set_by": "the products' parting", "ΔH_kJ_per_mol": 198, "log10_of_the_prefactor_of_exp(−ΔH/RT)_per_s": 16.7}}, "300 °C": {"log10_of_the_rate_per_s": {"ωB97M-V": -1.3, "PBE0-D3(BJ)": -3.7, "r²SCAN-D4": -6.7, "ωB97M(2)": -4.6, "CCSD(T)": -3.9}, "spread_across_methods_in_powers_of_ten": 5.4, "in_ωB97M-V": {"set_by": "the products' parting", "ΔH_kJ_per_mol": 198, "log10_of_the_prefactor_of_exp(−ΔH/RT)_per_s": 16.7}}, "400 °C": {"log10_of_the_rate_per_s": {"ωB97M-V": 1.4, "PBE0-D3(BJ)": -0.7, "r²SCAN-D4": -3.2, "ωB97M(2)": -1.4, "CCSD(T)": -0.8}, "spread_across_methods_in_powers_of_ten": 4.6, "in_ωB97M-V": {"set_by": "the products' parting", "ΔH_kJ_per_mol": 197, "log10_of_the_prefactor_of_exp(−ΔH/RT)_per_s": 16.7}}}, "species": [{"species": "CrBr3", "name": "chromium tribromide", "formula": "Br3Cr", "spin": "quartet", "⟨S²⟩_in_ωB97M-V": 3.856, "spins_tried": ["doublet", "quartet"], "electronic_energies_of_other_low_spins_over_this_one_kJ_per_mol": {"broken-symmetry doublet (a mixture of spins, with ⟨S²⟩ = 1.76 in ωB97M-V)": {"ωB97M-V": 93.7, "PBE0-D3(BJ)": 85.7, "r²SCAN-D4": 62.8, "ωB97M(2)": 82.1}}, "starts_relaxed": {"by the learned potential": 22, "by DFT, until clearly higher": 10}, "in_PBE0-D3(BJ)": {"bonds_to_the_centre": [{"ligand": "Br", "count": 3, "distances_Å": {"Cr–Br": 2.269}, "bond_order": 0.91, "relaxed_force_constant_N_per_m": 216, "ligand's_intrinsic_charge_e": -0.36}], "angles_degrees": {"Br–Cr–Br": [120]}, "centre's_charge_e": {"intrinsic": 1.09, "Bader": 1.4}, "centre's_intrinsic_spin_population": 3.34, "dipole_moment_D": 0.23, "highest_filled_level_eV": -8.17, "orbital_gap_eV": 3.45, "zero_point_energy_kJ_per_mol": 7.0, "entropy_at_298_K_J_per_mol_K": 371, "strongest_harmonic_infrared_bands_[cm⁻¹,km/mol]": [[395, 148]], "atoms_Å": "Cr 0.000 0.000 0.000; Br -0.405 1.177 -1.897; Br -1.570 -0.087 1.636; Br 2.062 -0.872 0.368"}}, {"species": "CrBr2", "name": "chromium dibromide", "formula": "Br2Cr", "spin": "quintet", "⟨S²⟩_in_ωB97M-V": 6.033, "spins_tried": ["singlet", "triplet", "quintet"], "starts_relaxed": {"by the learned potential": 22, "by DFT, until clearly higher": 10}, "in_PBE0-D3(BJ)": {"bonds_to_the_centre": [{"ligand": "Br", "count": 2, "distances_Å": {"Cr–Br": 2.313}, "bond_order": 0.79, "relaxed_force_constant_N_per_m": 193, "ligand's_intrinsic_charge_e": -0.52}], "angles_degrees": {"Br–Cr–Br": [146]}, "centre's_charge_e": {"intrinsic": 1.03, "Bader": 1.19}, "centre's_intrinsic_spin_population": 4.13, "dipole_moment_D": 2.1, "highest_filled_level_eV": -7.5, "orbital_gap_eV": 3.28, "zero_point_energy_kJ_per_mol": 4.0, "entropy_at_298_K_J_per_mol_K": 327, "strongest_harmonic_infrared_bands_[cm⁻¹,km/mol]": [[234, 7], [390, 104]], "atoms_Å": "Cr 0.000 0.000 0.000; Br 2.151 0.850 0.045; Br -2.151 0.237 -0.819"}}, {"species": "Br", "name": "bromine atom", "formula": "Br", "smiles": "[Br]", "spin": "doublet", "⟨S²⟩_in_ωB97M-V": 0.752}], "notes_on_the_results": {"doubts": ["ωB97M-V's reaction energy is 28 kJ/mol below CCSD(T)'s 244 (both electronic), so the main value is unsure.", "The DFT code warned of CrBr3 in CCSD(T) (reference not lowest), so that method's value is less sure."]}, "run_times": ["search over shapes, conformers and spins, with the learned potential OrbMol-v2, 2 runs (3 to 4 atoms): 17 s each on 4 vCPUs (AMD EPYC).", "PBE0-D3(BJ) relaxations and vibrations, in the DFT code, 3 runs (1 to 4 atoms): 7 to 3,847 s each on 4 vCPUs (AMD EPYC, Intel Xeon).", "single points in four functionals, with PBE0's charges and bond orders, in the DFT code, 4 runs (1 to 4 atoms): 12 to 471 s each on 4 vCPUs (AMD EPYC, Intel Xeon).", "CCSD(T) in a triple-zeta basis, and MP2 in a quadruple-zeta one, in the DFT code, 2 runs (4 atoms): 608 to 780 s each on 16 vCPUs (AMD EPYC, Intel Xeon).", "CCSD(T) in a triple-zeta basis, and MP2 in a quadruple-zeta one, in the DFT code (3 atoms): 130 s on 8 vCPUs (AMD EPYC).", "CCSD(T) in a triple-zeta basis, and MP2 in a quadruple-zeta one, in the DFT code (1 atoms): 4 s on 4 vCPUs (AMD EPYC).", "PBE0-D3(BJ) single points of the two unrelaxed fragments, in the DFT code (3 atoms): 18 s on 4 vCPUs (AMD EPYC)."]}